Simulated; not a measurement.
{"fragment": "TaBr", "formula": "TaBr", "face": "ε-TaN(10-11)", "about": "Part of a network of reactions for the thermal atomic layer deposition of TaN on itself. The slab was cut from the crystal at rev-vdW-DF2's lattice (a = 5.210, c = 2.913 Å), and is 9.2 Å thick, with its lowest 58% of atoms held and N outermost. In rev-vdW-DF2 it had the lowest surface energy of 12 endings with the film's own formula, of 4 low-index faces that aren't polar, each in its smallest cell. In rev-vdW-DF2's tests of this slab with Cl, CO and an adatom, a finer k-mesh than the energies' moved an energy of adsorption by up to 0.02 eV (0.7%), a wider cell (where the site was the same) by 0.006 eV (0.3%), and more held layers by 0.03 eV (1.1%), where the percentages are of those energies' mean size. Vibrations are taken on a rigid slab, so by the reduced mass the stretch of a bond to one of its N, other than H's, can be a quarter or more too low. The film is taken to be this form of the crystal, though it may grow in another, or be amorphous.", "method": "Plane-wave PAW DFT. rev-vdW-DF2 made the structures and vibrations, from starts that learned potentials proposed, and r²SCAN+rVV10, optB88-vdW and RPBE are single points on those structures. optB88-vdW is close kin to rev-vdW-DF2, so their agreement shows little, and RPBE has no dispersion, so it binds large fragments too weakly. A star marks what is adsorbed. Each fragment is alone in its cell on a clean face, where a film that grows is crowded and rough. Energies are electronic, with no zero-point energy unless they say so. The slab is Ta48N48, with its lowest 56 atoms held, in a cell of 1.12 nm² by 25 Å, with a dipole correction. Its k-mesh is 2×2 shifted for structures and 3×3 shifted for energies, which are extrapolated from a Gaussian smearing of 0.2 eV. Each energy had a search for lower electronic states. rev-vdW-DF2's also tested for a magnet, and the other methods have spin only where it found one. Free molecules and solids were relaxed in rev-vdW-DF2 too, in cells and meshes of their own, and each method has one cutoff for them and the slab. Atoms count as bonded within 1.22 times the sum of their covalent radii plus 0.1 Å, and hollows of different stacking aren't told apart. Wavenumbers are with the slab held still, so by the reduced mass the stretch of a bond to one of its atoms is too low, by up to about half where that atom is much the lighter.", "search": "The learned potential PET-MAD relaxed 40 starts, which were made by docking it at random sites. It then tried 16 changes to the lowest. Another learned potential relaxed 48 more starts. DFT relaxed 3 of the proposed structures.", "known_errors": ["Against 9 binding energies of H, O and small molecules on Ru, Rh and Ir, derived from measurements, the mean absolute error was 0.33 eV (29% of the mean size) in rev-vdW-DF2, 0.49 (43%) in r²SCAN+rVV10, 0.33 (29%) in optB88-vdW and 0.29 (25%) in RPBE. In rev-vdW-DF2, all of them were too strong. RPBE's error is mostly that of NH₃ and two alkanes, which it binds too weakly or not at all. In rev-vdW-DF2, 7 differences between them of over 0.2 eV (0.61 on average) were 25% off, and 100% had the right sign. So rev-vdW-DF2 missed our pass mark (0.2 eV and 25%, with differences under 50% off and 85% right in sign). Trends between faces are barely tested. No measured case had a halogen, a precursor or a large ligand, or was on Mo or a compound.", "In all 26 whole reactions that were checked against tabulated enthalpies (of metal halides, carbonyls and RuO₄), all four methods put the way from the gaseous precursor to the film too far uphill, by a mean 1.6 to 1.9 eV a molecule (47% to 57% of the mean size). Their spread doesn't show this error, and how it's shared among the steps is unknown.", "A random 75 early fragments were searched again, about three times as hard and from another seed. In rev-vdW-DF2 that found a state over 0.1 eV lower (3% of a mean formation energy) in 6 of them, by at most 0.8 eV. The larger ones among them had had about 50 to 65 starts on PET-MAD, where later ones have 112."], "formation_energy_eV": {"reaction": "Ta(solid) + HBr(g) → TaBr* + 0.5 H2(g)", "rev-vdW-DF2": -1.42, "r²SCAN+rVV10": -1.5, "optB88-vdW": -1.54, "RPBE": -1.13, "range": "0.41 eV, 29% of their mean size (0.12 eV without RPBE)", "signs": "agree"}, "in_rev-vdW-DF2": {"bonded": "Ta to 2 N and 4 Ta", "bonds_to_the_slab_Å": {"Ta1–N(s)": [2.0, 2.06], "Ta1–Ta(s)": [2.83, 2.88, 3.11, 3.34]}, "own_bonds_Å": {"Ta1–Br2": 2.46}, "bader_charge_e": 0.68, "bader_charges_e": {"Ta1": 1.26, "Br2": -0.57}, "work_function_eV": {"clean": 4.28, "with_it": 4.73}, "d_band_centre_of_the_bonded_atoms_when_clean_eV": 0.95, "largest_move_of_a_slab_atom_Å": 0.2, "wavenumbers_cm-1": "19 28 93 140 151 263", "poses_and_their_eV_above_it_on_the_structures_mesh": [["Ta to 2 N and 4 Ta", 0.0], ["Ta to 2 N and 4 Ta; Br to 1 Ta", 0.21]], "structure_Å": "Ta1 0.00 0.00 0.98; Br2 0.13 0.45 3.40; Ta(s) -1.68 0.19 -1.29; Ta(s) 0.26 2.76 -0.87; Ta(s) 0.33 -2.48 -0.86; N(s) 0.38 0.71 -0.91; Ta(s) 2.47 0.08 -0.49; N(s) -1.19 -1.38 0.17"}, "run_times": ["a search for a fragment's poses with the learned potential PET-MAD (98 atoms): 184 s on 16 vCPUs (AMD EPYC).", "relaxations with a learned potential, and not DFT (98 atoms): 10 s on one shared H100.", "rev-vdW-DF2 relaxation of a slab, 4 runs (96 to 98 atoms): 72 to 1,065 s each on 16 vCPUs (AMD EPYC, Intel Xeon).", "rev-vdW-DF2 single point on a slab, with a search for lower electronic states, 3 runs (96 to 98 atoms): 51 to 1,028 s each on 16 vCPUs (AMD EPYC, Intel Xeon).", "r²SCAN+rVV10 single point on a slab, with a search for lower electronic states, 2 runs (96 to 98 atoms): 331 to 514 s each on 16 vCPUs (AMD EPYC, Intel Xeon).", "optB88-vdW single point on a slab, with a search for lower electronic states, 2 runs (96 to 98 atoms): 78 to 103 s each on 16 vCPUs (AMD EPYC).", "RPBE single point on a slab, with a search for lower electronic states, 2 runs (96 to 98 atoms): 118 to 153 s each on 16 vCPUs (AMD EPYC, Intel Xeon).", "rev-vdW-DF2 force constants of an adsorbate by finite differences in the DFT code (98 atoms): 306 s on 16 vCPUs (AMD EPYC)."]}